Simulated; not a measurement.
{"formula": "BaAg2O2", "space_group": "I4_1/amd", "property": "surface energy and band edges", "of": {"face": "(1 0 0)", "termination": "half a plane of Ag, with BaAgO2 at 1.46 Å beneath it as cut"}, "method": {"name": "r²SCAN on a slab, with HSE06 for the band edges that are marked so", "program": "dft", "known_error": "In our tests on ten faces, ionisation energies were on average 0.4 eV off in HSE06 and 0.8 in r²SCAN, and up to 1.1 and 1.7 too low (MgO), and seven faces' affinities 0.3 and 0.4 eV off on average, and up to 0.9 and 1.2; the surface energy is untested."}, "notes": ["The band edges are the crystal's own, and leave out the face's states in the gap.", "The cut leaves half of one plane on each side, and a face that ends in a whole plane can have very different values.", "The slab is bare and stoichiometric. A learned potential (PET-OMat) chose its cut and starting positions, from which r²SCAN relaxed it, with its middle held. A reconstruction may have been missed.", "The remaining notes are on the crystal's structure and ground state.", "r²SCAN puts Cu's and Ag's filled d levels too high, so such a compound's gap is typically 0.8 to 1.5 eV too narrow, and can close."], "values": {"surface_energy_J_per_m2": 0.58, "ionisation_energy_eV": 4.16, "electron_affinity_eV": 2.0, "ionisation_energy_hse06_eV": 4.67, "electron_affinity_hse06_eV": 1.61, "gap_at_face_eV": 1.47, "empty_surface_states_below_conduction_bottom_eV": 0.7, "tensile_surface_stress_averaged_over_directions_N_per_m": 1.0, "outer_atoms_move_out_from_slab_middle_A": {"Ag": -0.68}}, "structure": {"origin_choice": 2, "cell": {"a": 5.856, "c": 10.812}, "sites": [["Ag", "8c", 0, 0, 1], ["Ba", "4b", 0, 0.25, 0.375], ["O", "8e", 0, 0.25, 0.1363]], "relaxed_in": "r²SCAN", "starting_structure": "a calculated one from the Open Quantum Materials Database", "slab": {"atoms": 60, "thickness_A": 17.6, "surface_cell": {"a": 5.86, "b": 10.81, "gamma": 90.0}}}, "ground_state": {"method": "r²SCAN", "program": "dft", "energy_above_hull_meV_per_atom": 17, "magnetic_order": "none"}, "notes_on_the_results": {"notes": ["The cut breaks 6.3 Ba–O (2.93 Å) and 3.2 Ag–O (2.08 Å) bonds per nm², besides 3.2 Ag–Ag (2.93 Å) contacts, for the two new faces together.", "The remaining notes are on the crystal's structure and ground state.", "The crystal's relaxation began in space group C2/c with 10 atoms in the primitive cell, and ended within 0.03 Å of the higher symmetry of space group I4_1/amd."]}, "run_times": {"this_property": ["The learned potential PET-OMat, first guess at the structure, which DFT may not use (10 atoms): 9 s on 4 vCPUs (AMD EPYC).", "The learned potential PET-OMat, screening and relaxations of candidate slabs, 3 runs (at most 128 atoms): from 2.2 min (1 face) to 12 min (12 faces) on 16 vCPUs (Intel Xeon), summing to 17 min.", "r²SCAN relaxation in a fixed cell, 6 runs (6 k-points, cell with vacuum): from 21 s (40 atoms, 6 steps) to 52 s (80 atoms, 7 steps) on 16 vCPUs (AMD EPYC), summing to 3.8 min.", "r²SCAN single point, 12 runs: from 15 s (40 atoms, 6 k-points, cell with vacuum) to 98 s (40 atoms, 80 k-points, cell with vacuum) on 16 vCPUs (AMD EPYC), summing to 6.5 min.", "r²SCAN single point, 4 runs: from 17 s (10 atoms, 72 k-points) to 39 s (20 atoms, 40 k-points) on 4 vCPUs (Intel Xeon), summing to 96 s.", "r²SCAN single point with band energies, 3 runs (cell with vacuum): from 81 s (80 atoms, 8 k-points, bands at 22 k-points) to 2.5 min (80 atoms, 6 k-points, bands at 17 k-points) on 16 vCPUs, summing to 5.2 min.", "r²SCAN single point with band energies, 2 runs (10 atoms, bands at 1 k-point): 12 s (45 k-points) and 15 s (60 k-points) on 4 vCPUs (Intel Xeon).", "HSE06 single point, 4 runs: from 23 s (10 atoms, 60 k-points) to 3.2 min (60 atoms, 6 k-points, cell with vacuum) on 16 vCPUs, summing to 6.7 min.", "Together these used 11 vCPU-hours.", "These runs were for 4 cuts of its faces together."]}}